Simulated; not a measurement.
{"formula": "ZnNiP2O7", "space_group": "P-1", "property": "magnetic ground state among collinear orders", "method": {"name": "r²SCAN+U (U = 2.4 eV on Ni)", "program": "dft", "known_error": "On oxides and halides with a U in our tests, it told rightly whether a magnet has a net moment or is an antiferromagnet in 158 of 184, missed measured ordered moments by 0.3 μB on average, and gave an order to 10 of 11 that really have none. Its competing phases and elements may have used any of our builds. Put on one zero, their energies agreed within 0.13 meV per atom in nine of ten, but about one magnetic run in fifty ended in another state."}, "notes": ["The moments are spins alone, and a site's is that within a sphere whose radius is about 0.4 of its atom's shortest bond.", "A label such as O5 counts that element's sites, in the structure's order.", "In our tests on oxides of divalent Mn or Ni, the gap in r²SCAN with a U was mostly too narrow, by up to 1.8 eV."], "caution": "Some of these results are doubtful; see the notes after them.", "structure": {"cell": {"a": 6.115, "b": 6.356, "c": 6.639, "alpha": 67.75, "beta": 79.3, "gamma": 80.77}, "sites": [["Zn", "2i", 0.0584, 0.2224, 0.2799], ["Ni", "2i", 0.3496, 0.4036, 0.7256], ["P", "2i", 0.1459, 0.7097, 0.2684], ["P", "2i", 0.411, 0.859, 0.8268], ["O", "2i", 0.0125, 0.4203, 0.7844], ["O", "2i", 0.0267, 0.8692, 0.3862], ["O", "2i", 0.2553, 0.8814, 0.045], ["O", "2i", 0.2798, 0.7175, 0.7578], ["O", "2i", 0.3278, 0.5419, 0.3865], ["O", "2i", 0.3642, 0.2678, 0.0968], ["O", "2i", 0.4255, 0.102, 0.6785]], "relaxed_in": "r²SCAN+U (U = 2.4 eV on Ni)", "starting_structure": "a calculated one from the Materials Project"}, "values": {"magnetic_order": "antiferromagnetic", "kind_of_order_is_decided_in_this_method": true, "net_moment_μB_per_formula_unit": 0.0, "site_moments_μB": {"Ni": [1.73, -1.73], "O5": [0.05, -0.05]}, "list_of_orders": [{"order": "the ground state's order (spins opposed in none of the Ni–Ni pairs at 3.12 Å, none at 4.98 Å, all at 5.32 Å and all at 5.39 Å)", "energy_meV_per_magnetic_atom": -2.4}, {"order": "spins opposed in none of the Ni–Ni pairs at 3.12 Å, all at 4.98 Å, all at 5.32 Å and half at 5.39 Å", "energy_meV_per_magnetic_atom": -2.2}, {"order": "spins opposed in none of the Ni–Ni pairs at 3.12 Å, all at 4.98 Å, none at 5.32 Å and half at 5.39 Å", "energy_meV_per_magnetic_atom": -1.3}, {"order": "spins opposed in none of the Ni–Ni pairs at 3.12 Å, none at 4.98 Å, none at 5.32 Å and all at 5.39 Å", "energy_meV_per_magnetic_atom": -1.2}, {"order": "spins opposed in all of the Ni–Ni pairs at 3.12 Å, none at 4.98 Å, all at 5.32 Å and half at 5.39 Å", "energy_meV_per_magnetic_atom": -0.5}, {"order": "parallel spins", "energy_meV_per_magnetic_atom": 0}]}, "ground_state": {"method": "r²SCAN+U", "program": "dft", "energy_above_hull_meV_per_atom": 13}, "notes_on_the_results": {"notes": ["By their coarse meshes of k-points, the list's energies can be several meV off.", "The crystal lies 13 meV per atom above another structure of this formula, one from the Materials Project in space group P2_1/c.", "Spins are parallel out to 4.98 Å, and opposed in all of the Ni–Ni pairs at 5.32 Å and in all at 5.39 Å. The spins form alternating (1 −1 0) layers, 4.0 Å apart.", "This is the lowest state found from 17 collinear starts. The list's distances and energies, per Ni, are from rougher runs with fewer k-points, on the structure relaxed from parallel spins. With the full k-points, and relaxed only where that promised a gain, this state lies 2.4 meV per Ni below parallel spins. Relaxing this order promised next to no gain, so its structure is the one to which the parallel start relaxed. The list leaves out further states, from −1.2 up."]}}